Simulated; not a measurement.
{"formula": "Cu2ZnSnS4", "space_group": "I-4", "property": "Seebeck coefficient against doping and temperature", "of": {"carriers": "holes"}, "method": {"name": "Boltzmann equation at a constant relaxation time, on HSE06's bands with spin–orbit coupling, as our own script fitted them to its levels and r²SCAN's", "program": "The DFT code and BoltzTraP2 26.3.1", "known_error": "In our tests on 16 doped crystals with gaps under 1 eV in r²SCAN, it missed 66 measured coefficients by 20 μV/K in the median, and nine in ten by under 70."}, "notes": ["BoltzTraP2 interpolated the bands from 265 k-points that symmetry leaves distinct, and misses further points near the edges by about 1 meV.", "Each mass is that of one parabolic band with as many holes and the same conductivity or Seebeck coefficient.", "The values without an axis are for grains of all orientations side by side.", "While one sign of carrier conducts, the coefficient depends on how the relaxation time changes with energy, and not on its length. The second set of values has scattering in proportion to the density of states, which in doped crystals missed measurements by more, nearly always falling short, and sometimes had the wrong sign.", "Doping only moves the Fermi level in the static crystal's bands, which is crude at 10²¹ per cm³. Phonon drag and polarons are left out, and whether the crystal can be so doped or so heated isn't calculated.", "The remaining notes are on the crystal's structure and ground state.", "r²SCAN puts Cu's and Ag's filled d levels too high, so such a compound's gap is typically 0.6 to 1.1 eV too narrow, and can close."], "caution": "Some of these results are doubtful; see the notes after them.", "structure": {"cell": {"a": 5.414, "c": 10.821}, "sites": [["Cu", "2a", 0, 0, 0], ["Cu", "2c", 0, 0.5, 0.25], ["Zn", "2b", 0, 0, 0.5], ["Sn", "2d", 0, 0.5, 0.75], ["S", "8g", 0.2423, 0.2642, 0.3791]], "relaxed_in": "r²SCAN", "starting_structure": "a measured one from the Crystallography Open Database"}, "values": {"net_doping_per_cm3": [1e+18, 1e+19, 1e+20, 1e+21], "seebeck_coefficient_microvolt_per_K": {"300 K": [575, 380, 202, 65], "600 K": [682, 485, 291, 120], "900 K": [736, 540, 343, 160]}, "seebeck_coefficient_with_scattering_by_density_of_states_microvolt_per_K": {"300 K": [449, 262, 125, 38], "600 K": [596, 399, 217, 74], "900 K": [628, 466, 273, 104]}, "seebeck_coefficient_by_axis_microvolt_per_K": {"a": {"300 K": [580, 384, 202, 65], "600 K": [683, 485, 290, 119], "900 K": [735, 538, 342, 158]}, "c": {"300 K": [567, 374, 201, 66], "600 K": [682, 484, 291, 121], "900 K": [739, 542, 346, 164]}}, "conductivity_over_relaxation_time_1e18_per_ohm_m_s": {"300 K": [0.035, 0.35, 3.4, 33], "600 K": [0.033, 0.33, 3.3, 31], "900 K": [0.031, 0.31, 3.1, 29]}, "conductivity_over_relaxation_time_by_axis_1e18_per_ohm_m_s": {"a": {"300 K": [0.034, 0.34, 3.4, 33], "600 K": [0.033, 0.33, 3.3, 31], "900 K": [0.031, 0.31, 3.1, 29]}, "c": {"300 K": [0.036, 0.36, 3.5, 33], "600 K": [0.034, 0.34, 3.3, 32], "900 K": [0.032, 0.32, 3.1, 30]}}, "undoped_seebeck_coefficient_microvolt_per_K": {"900 K": -382}, "undoped_seebeck_coefficient_with_scattering_by_density_of_states_microvolt_per_K": {"900 K": -718}, "undoped_seebeck_coefficient_by_axis_microvolt_per_K": {"a": {"900 K": -396}, "c": {"900 K": -352}}, "undoped_conductivity_over_relaxation_time_1e18_per_ohm_m_s": {"900 K": 0.0019}, "undoped_conductivity_over_relaxation_time_by_axis_1e18_per_ohm_m_s": {"a": {"900 K": 0.0019}, "c": {"900 K": 0.0018}}, "undoped_carriers_of_each_sign_per_cm3": {"900 K": 1.4e+16}, "fermi_level_below_the_valence_band_top_eV": {"300 K": [-0.09, -0.03, 0.04, 0.18], "600 K": [-0.26, -0.14, -0.01, 0.17], "900 K": [-0.45, -0.27, -0.09, 0.14]}, "conductivity_mass_in_electron_masses": {"300 K": [0.81, 0.81, 0.82, 0.86], "600 K": [0.84, 0.84, 0.85, 0.9], "900 K": [0.9, 0.9, 0.9, 0.96]}, "seebeck_mass_in_electron_masses": {"300 K": [1.9, 1.9, 2.1, 2.2], "600 K": [2.2, 2.2, 2.2, 2.2], "900 K": [2.2, 2.2, 2.2, 2.2]}, "highest_power_factor_over_relaxation_time_1e10_W_per_m_K2_s": {"300 K": 17, "600 K": 46, "900 K": 75}, "doping_at_that_power_factor_per_cm3": {"300 K": 3e+20, "600 K": 7e+20, "900 K": 1e+21}, "seebeck_coefficient_at_that_power_factor_microvolt_per_K": {"300 K": 123, "600 K": 139, "900 K": 160}, "gap_of_these_bands_eV": 1.32}, "ground_state": {"method": "r²SCAN", "program": "dft", "energy_above_hull_meV_per_atom": 2, "magnetic_order": "none"}, "notes_on_the_results": {"notes": ["The bands are r²SCAN's, corrected by a fit to HSE06's own levels at 47 k-points. Near the edges the fit misses a point that is left out of it by about 3 meV, on average.", "The bands have a gap of 1.32 eV, against a gap of 0.47 eV in r²SCAN with spin–orbit coupling.", "Within 0.3 eV of their top, the valence bands have maxima at Γ (one valley) and at Γ (one valley, shared by 2 bands, 0.04 eV lower).", "At 900 K and light doping, the undoped crystal's own electrons and holes shrink the second set's values, which then hang on the gap.", "The undoped values hang on the gap, and the coefficient above all on the assumption that electrons and holes have the same relaxation time. At 900 K they hold only for a perfect crystal, since a real one's defects can outnumber so few carriers. At 300 and 600 K the gap is too wide for the sums to give them.", "The highest power factor is sought among the dopings of 10¹⁷ to 10²¹ per cm³ that give the coefficient the carriers' own sign, and leave the Fermi level within 0.5 eV of the gap. At 900 K it is still rising at one of those limits."]}, "run_times": {"this_property": ["r²SCAN+SOC single point with band energies, 6 runs (8 atoms, 128 k-points): from 17 s (bands at 6 k-points) to 38 s (bands at 132 k-points) on 16 vCPUs, summing to 2.6 min.", "Gaussian-process model of a hybrid's correction to the bands, 3 runs: 2 s each on 4 vCPUs (AMD EPYC), summing to 6 s.", "HSE06+SOC single point with band energies, 2 runs (8 atoms, 3×3×3 k-mesh, light settings): 5.2 min (bands at 23 k-points) and 8.1 min (bands at 18 k-points) on 16 vCPUs (AMD EPYC).", "BoltzTraP2, band interpolation and Boltzmann transport (8 atoms, 10 bands, 265 irreducible k-points): 19 s on 4 vCPUs (AMD EPYC).", "BoltzTraP2, band interpolation and search for valleys (8 atoms, 10 bands, 265 irreducible k-points): 17 s on 4 vCPUs (AMD EPYC).", "Together these used 4.3 vCPU-hours."]}}